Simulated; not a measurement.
{"material": "amorphous Hf₅₄Sc₂₅La₂₁ oxide", "nominal_atomic_percent": {"Hf": 19.49, "La": 7.58, "O": 63.9, "Sc": 9.03}, "how_its_cells_were_made": "The learned potential PET-MAD-S 1.6 cooled 6 melts of about 97 atoms (starting temperature 4200 to 4400 K) at 91 to 280 K/ps, with its pressure corrected to DFT's, to 45% of their starting temperature, and then to 300 K in a few ps. VASP, in r²SCAN+rVV10 without spin, then relaxed each glass's atoms and volume at 0 K. Springs kept the hot anions from pairing. So fast a quench leaves more disorder than a real glass has, and the composition may really crystallise or unmix.", "cell": "Number 5 of 6. One cell's values scatter about the glass's.", "atoms_in_the_cell": {"Hf": 19, "La": 7, "O": 62, "Sc": 9}, "structure": {"method": "A learned potential's quench, last relaxed in r²SCAN+rVV10 by our DFT code.", "cubic_cell_side_angstrom": 10.914, "positions_angstrom": {"Hf": [[6.7, 1.62, 3.53], [3.57, 8.78, 0.54], [8.55, 3.18, 8.93], [2.65, 10.35, 9.02], [2.23, 5.25, 6.13], [4.5, 10.9, 5.42], [3.3, 4.85, 0.07], [5.21, 6.41, 5.97], [1.65, 1.77, 5.12], [4.19, 2.77, 7.91], [3.64, 6.88, 3.44], [9.52, 9.71, 4.47], [3.45, 3.56, 3.13], [6.97, 9.49, 2.58], [5.91, 6.71, 1.07], [7.14, 0.48, 7.11], [2.06, 1.68, 0.28], [7.13, 3.84, 0.84], [10.82, 4.72, 10.76]], "La": [[10.18, 10.37, 8.19], [1.42, 10.51, 2.66], [8.49, 8.18, 10.44], [0.42, 6.84, 2.45], [6.0, 0.67, 10.39], [9.45, 6.57, 6.62], [1.99, 8.52, 6.01]], "O": [[10.45, 8.58, 5.79], [8.74, 1.23, 9.55], [2.91, 5.39, 2.19], [2.35, 3.68, 7.47], [9.02, 3.73, 0.01], [10.82, 3.06, 4.64], [5.33, 4.75, 1.01], [6.72, 3.39, 9.79], [0.78, 6.29, 7.17], [7.69, 7.65, 1.75], [3.69, 9.93, 7.29], [4.37, 8.03, 5.0], [4.04, 5.31, 4.72], [3.36, 3.01, 1.1], [10.34, 6.69, 10.88], [4.14, 6.86, 0.08], [5.8, 1.51, 8.21], [5.35, 4.26, 6.95], [1.09, 0.79, 9.39], [1.68, 5.87, 10.27], [8.2, 0.11, 3.31], [8.3, 2.32, 7.03], [6.17, 1.47, 5.56], [10.54, 9.0, 2.86], [0.35, 1.54, 6.83], [2.58, 8.28, 2.29], [8.84, 10.81, 6.16], [3.45, 6.52, 7.01], [2.05, 8.68, 10.17], [5.26, 2.98, 3.49], [2.94, 10.78, 0.67], [2.3, 3.65, 4.82], [7.62, 10.27, 0.79], [6.01, 7.08, 7.76], [7.09, 5.7, 5.34], [10.4, 3.98, 8.74], [5.38, 8.79, 1.42], [6.97, 1.97, 1.46], [3.51, 1.61, 6.25], [5.64, 6.61, 3.07], [7.94, 4.85, 2.36], [6.03, 9.91, 6.32], [10.06, 9.87, 10.5], [7.12, 10.0, 8.7], [7.87, 8.5, 4.18], [1.24, 9.28, 8.01], [2.38, 1.77, 3.18], [7.86, 4.77, 7.75], [9.77, 7.89, 8.48], [4.28, 4.33, 9.33], [9.69, 5.94, 4.1], [0.03, 4.59, 1.84], [10.9, 0.41, 4.43], [1.82, 6.66, 4.5], [8.16, 2.86, 4.36], [1.47, 3.41, 10.34], [4.54, 9.67, 9.77], [5.53, 10.77, 3.52], [2.59, 10.55, 4.8], [3.46, 1.5, 9.4], [7.05, 6.15, 10.41], [0.31, 1.17, 1.16]], "Sc": [[9.63, 1.76, 5.49], [9.38, 0.5, 0.46], [6.12, 5.24, 8.82], [5.46, 8.99, 8.03], [0.96, 2.66, 8.42], [9.69, 4.08, 3.35], [0.78, 7.38, 9.22], [7.73, 6.49, 3.55], [7.07, 3.74, 6.03]]}}, "density": {"method": "The volume that VASP's r²SCAN+rVV10 gave after the learned potential's quench.", "known_error": "It was 4% from the measured density (root mean square) in 45 oxide glasses and dense films.", "g_per_cm3": 7.36}, "thermal_conductivity": {"method": "Calculated by the harmonic theory of Allen and Feldman, in r²SCAN+rVV10 without spin, by our plane-wave PAW DFT code. That relaxed the cell's atoms again at its volume, to 0.003 eV/Å, and found its force constants by perturbation theory, at 500 eV and Γ. They were interpolated to 4×4×4 wavevectors, with the long-ranged forces of the Born charges. A mode's diffusivity sums its couplings to the others by the heat flux, and we gave that sum's delta function a Gaussian's standard deviation of 1.1 meV, which is four spacings of the lower half of the modes. The modes have Bose–Einstein statistics, and the structure is frozen at every temperature. Anharmonicity, the long free paths of sound waves, any electrons' heat and a film's interfaces are left out.", "known_error": "It usually reads low, and it failed its check on films. For about 55 bulk oxide glasses at room temperature, it gave a median 0.8 of the measured value, and 0.65 to 1.1 for eight in ten. About a quarter of those were measured as diffusivities, which we multiplied by our own heat capacities. For 19 oxide and nitride films the median was 0.8 too, but that range was 0.5 to 1.6, and it predicted the changes between one laboratory's films no better than assuming none. In–Zn and In–Ga–Zn oxides read 0.45 to 0.75, and no oxide of Hf or Zr could be checked. Other temperatures are nearly unchecked, and the cold values can be much lower still, as Si₃N₄'s was at 100 K.", "at_300_k_w_per_m_k": 0.762, "along_x_y_and_z_at_300_k_w_per_m_k": [0.772, 0.756, 0.76], "by_temperature_w_per_m_k": {"100 K": 0.381, "150 K": 0.527, "200 K": 0.634, "250 K": 0.71, "300 K": 0.762, "400 K": 0.827, "500 K": 0.862, "600 K": 0.883}}, "dielectric_response": {"method": "Perturbation theory in r²SCAN+rVV10 by our DFT code, on a shifted 2×2×2 mesh, with the ions' part from the harmonic modes at Γ. One soft mode can dominate that part in a cell.", "known_error": "These weren't themselves checked against measurements. In 356 oxide cells both constants were a median 2% above those of a method in VASP, whose static constant erred by about 25% against measured oxides. That one was 1.6 to 1.8 times too high for five of nine films with much La or Zr, and only 0.4 to 0.6 of the four highest measured constants, those of Nb₂O₅, SrTa₂O₆, LaLuO₃ and a bismuth borate.", "electronic_dielectric_constant": 4.24, "static_dielectric_constant": 20.8, "mean_born_charges_e": {"Hf": 4.9, "La": 4.2, "O": -2.51, "Sc": 3.7}}, "notes_on_the_results": {"remarks": ["1 of the 6 melts showed Bragg peaks at first, and ended amorphous only when cooled again, faster."]}, "run_times": ["r²SCAN+rVV10 relaxation, perturbation theory with a field and Allen–Feldman sums in our DFT code (97 atoms): 640 s on 16 vCPUs (AMD EPYC)."]}